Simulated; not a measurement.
{"formula": "NaAlH4", "space_group": "I4_1/a", "property": "spin–orbit splittings at the band edges", "method": {"name": "r²SCAN with spin–orbit coupling", "program": "dft", "known_error": "In our tests on 11 semiconductors with no atom heavier than tellurium, r²SCAN's split-off energies were typically 5% under the measured ones (in Carrier and Wei, arXiv:cond-mat/0403409), while its gaps are usually too narrow, and its spin splittings have had only one test against measurement (Sakano et al., arXiv:1205.3005)."}, "notes": ["The bands, and so the gap, were made self-consistent with spin–orbit coupling, with no atom moved.", "The crystal has an inversion, which with time reversal keeps every level twofold, so no band's spins are split.", "Coordinates of k are in the reciprocal axes of the conventional cell.", "The remaining notes are on the crystal's structure and ground state.", "The gap in r²SCAN is typically 20 to 30% too narrow, by our tests."], "caution": "The crystal's structure or ground state is in some doubt; see the notes after the results.", "values": {"r²SCAN_gap_without_the_coupling_eV": 5.21, "r²SCAN_gap_with_the_coupling_eV": 5.21, "valence_top_at": "near k = (0.25, 0.08, 0)", "conduction_bottom_at": "near k = (0, 0, 0.37)", "valence_spin_splitting_meV": 0, "valence_spin_splitting_coefficient_α_eV_Å": 0, "conduction_spin_splitting_meV": 0, "conduction_spin_splitting_coefficient_α_eV_Å": 0}, "structure": {"origin_choice": 2, "cell": {"a": 4.957, "c": 11.052}, "sites": [["Na", "4a", 0, 0.25, 0.125], ["Al", "4b", 0, 0.25, 0.625], ["H", "16f", 0.1403, 0.013, 0.7055]], "relaxed_in": "r²SCAN", "starting_structure": "a measured one from the Crystallography Open Database"}, "ground_state": {"method": "r²SCAN", "program": "dft", "energy_above_hull_meV_per_atom": 0, "magnetic_order": "none"}, "notes_on_the_results": {"notes": ["Without the coupling, neither edge is a threefold level that lies clear of the other bands, so no split-off energy is given.", "The remaining notes are on the crystal's structure and ground state.", "Its volume ends 5% smaller than in the measured structure from which it began, which is beyond the usual error.", "Only estimates put some other structures of this formula higher, so one may still be lower. They rest partly on a stored DFT result in the DFT code's r²SCAN, and partly on structures that a learned potential relaxed, and DFT didn't."]}, "run_times": {"this_property": ["r²SCAN+SOC single point with band energies (12 atoms, 75 k-points, with a search for the band edges over many further k-points): 5 s on 16 vCPUs (AMD EPYC)."]}}